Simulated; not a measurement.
{"formula": "Ba2Pd3Ge5", "space_group": "Ibam", "property": "relaxed structure and formation energy", "method": {"name": "r²SCAN", "program": "dft", "known_error": "On alloys and other crystals with few anions or none in our tests, it missed measured formation enthalpies by 0.05 eV per atom and volumes by 1.5% on average. Its competing phases and elements may have used any of our builds. Put on one zero, their energies agreed within 0.13 meV per atom in nine of ten, but about one magnetic run in fifty ended in another state."}, "notes": ["A learned potential took the relaxation's first steps, and DFT finished it. No distortion of lower symmetry was looked for, except any that an order of spins or orbitals brings, so the crystal may be unstable against one.", "The hull is built from a list of measured and predicted phases of these elements, in the same method. Most of those were relaxed by a learned potential and then loosely by DFT, which in a few left the potential's cell as it was.", "In our tests the cohesive energies of 22 transition metals missed by 0.4 eV per atom on average, and a compound carries its elements' errors in proportion.", "The states at the Fermi level are averaged over about 0.1 eV.", "A label such as Pd1 counts that element's sites, in the structure's order.", "The formation energy is relative to bcc Ba, fcc Pd (ferromagnetic in r²SCAN, unlike the real metal; the moments lower that metal by about 10 meV per Pd atom) and diamond Ge.", "Our list of phases has no other structure of this formula, so none was compared."], "structure": {"cell": {"a": 10.538, "b": 12.731, "c": 6.34}, "sites": [["Ba", "8j", 0.2411, 0.3726, 0], ["Pd", "4a", 0, 0, 0.25], ["Pd", "8j", 0.1143, 0.6312, 0], ["Ge", "4b", 0.5, 0, 0.25], ["Ge", "8g", 0, 0.2419, 0.25], ["Ge", "8j", 0.1345, 0.1159, 0]], "relaxed_in": "r²SCAN", "before_relaxation": {"source": "a calculated one from the Alexandria database", "space_group": "Ibam", "cell": {"a": 10.562, "b": 12.902, "c": 6.402}, "sites": [["Ba", "8j", 0.2432, 0.3721, 0], ["Pd", "4a", 0, 0, 0.25], ["Pd", "8j", 0.1169, 0.63, 0], ["Ge", "4b", 0.5, 0, 0.25], ["Ge", "8g", 0, 0.2445, 0.25], ["Ge", "8j", 0.134, 0.1159, 0]]}}, "values": {"formation_energy_eV_per_atom": -0.625, "energy_above_hull_meV_per_atom": 26, "cohesive_energy_eV_per_atom": 4.2, "band_gap_eV": 0.0, "states_at_fermi_level_per_eV_per_atom": 0.46, "unenhanced_sommerfeld_coefficient_mJ_per_K2_per_mol_of_atoms": 1.08, "density_g_per_cm3": 7.47, "volume_Å3_per_atom": 21.26, "magnetic_order": "none", "dimensions_of_bonding": 3, "is_polar": false, "nearest_neighbours_Å": {"Pd–Ge": 2.56, "Ba–Ge": 3.36}, "neighbours": {"Ba": "10 Ge at 3.36 to 3.48 Å and 6 Pd (1 at 3.43, 2 at 3.44 and 3 at 3.55 Å) [1 more Ge at 4.15 Å]", "Pd1": "6 Ge (4 at 2.59 and 2 at 3.08 Å), 2 Pd at 3.17 Å and 4 Ba at 3.55 Å", "Pd2": "5 Ge (2 at 2.56, 2 at 2.60 and 1 at 2.65 Å) and 4 Ba (1 at 3.43, 2 at 3.44 and 1 at 3.55 Å)", "Ge1": "4 Pd at 2.60 Å, 4 Ge (2 at 3.17 and 2 at 3.29 Å) and 4 Ba at 3.41 Å", "Ge2": "3 Pd (2 at 2.56 and 1 at 3.08 Å), 2 Ge at 2.66 Å and 4 Ba (2 at 3.43 and 2 at 3.48 Å) [3 more Ge at 3.17 to 3.29 Å]", "Ge3": "3 Pd (2 at 2.59 and 1 at 2.65 Å), 2 Ge at 2.66 Å and 4 Ba (1 at 3.36, 2 at 3.43 and 1 at 3.45 Å)"}, "lowest_mixture_of_other_formulas": [{"formula": "BaPd2Ge2", "space_group": "Cmcm", "share_of_atoms": 0.5, "formation_energy_eV_per_atom": -0.717, "structure_is_from": "Alexandria"}, {"formula": "BaPdGe3", "space_group": "I4mm", "share_of_atoms": 0.5, "formation_energy_eV_per_atom": -0.585, "structure_is_from": "the Materials Project"}], "energy_above_that_mixture_meV_per_atom": 26}, "notes_on_the_results": {"notes": ["The relaxed crystal is itself among the listed phases, one from Alexandria.", "No lower state came from starting with parallel or opposed spins."]}, "run_times": {"relaxation_and_ground_state": ["The learned potential PET-MAD, first guess at the structure, which DFT may not use (20 atoms): 13 s on 4 vCPUs (AMD EPYC).", "r²SCAN single point, 2 runs (20 atoms): 41 s (96 k-points, light settings) and 67 s (24 k-points, spin-polarised) on 4 vCPUs (Intel Xeon).", "r²SCAN single point, 10 runs: from 10 s (20 atoms, 96 k-points, spin-polarised, light settings) to 76 s (40 atoms, 64 k-points, spin-polarised, light settings) on 16 vCPUs, summing to 4.8 min.", "r²SCAN relaxation (20 atoms, 96 k-points, 6 steps): 19 s on 16 vCPUs (AMD EPYC).", "r²SCAN single point with band energies (20 atoms, 96 k-points, bands at 117 k-points): 46 s on 16 vCPUs (Intel Xeon).", "Together these used 1.7 vCPU-hours."]}}